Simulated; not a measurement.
{"formula": "TiSnF6", "space_group": "C2/m", "property": "band gap", "method": {"name": "HSE06, without phonons or spin–orbit coupling, but for the values that name the coupling", "program": "dft", "known_error": "We have no test on such crystals, and in our tests on other compounds of early transition metals HSE06 was usually wider than the measured gap, mostly an edge of absorption, by 0.4 to 1.0 eV."}, "notes": ["The change that spin–orbit coupling makes to the gap is from HSE06 made self-consistent with it.", "Coordinates of k are in the reciprocal axes of the conventional cell."], "caution": "The crystal's structure or ground state is in some doubt; see the notes after the results.", "structure": {"cell": {"a": 9.772, "b": 6.036, "c": 5.734, "beta": 124.14}, "sites": [["Ti", "2a", 0, 0, 0], ["Sn", "2d", 0, 0.5, 0.5], ["F", "4i", 0.2185, 0, 0.0991], ["F", "8j", 0.056, 0.2195, 0.2712]], "relaxed_in": "r²SCAN", "starting_structure": "a calculated one from the Alexandria database"}, "values": {"band_gap_eV": 3.8, "gap_type": "indirect", "valence_top_at": "zone-boundary point k = (0.5, 0.5, 0)", "conduction_bottom_at": "zone-boundary point k = (1, 0, −0.5)", "least_direct_gap_eV": 3.86, "least_direct_gap_at": "zone-boundary point k = (1, 0, −0.5)", "band_gap_with_spin_orbit_eV": 3.79, "least_direct_gap_with_spin_orbit_eV": 3.85}, "ground_state": {"method": "r²SCAN", "program": "dft", "energy_above_hull_meV_per_atom": 45, "band_gap_eV": 2.7, "band_gap_with_spin_orbit_eV": 2.69, "magnetic_order": "none"}, "notes_on_the_results": {"notes": ["The remaining notes are on the crystal's structure and ground state.", "The crystal's relaxation moved far from the starting structure.", "The crystal lies 45 meV per atom above another structure of this formula, one from our own calculations in space group P-1."]}, "run_times": {"this_property": ["HSE06 single point with band energies, 2 runs (8 atoms): 8 s (3×3×3 k-mesh, bands at 2 k-points) and 10 s (4×4×4 k-mesh, bands at 1 k-point) on 16 vCPUs (AMD EPYC).", "HSE06+SOC single point with band energies (8 atoms, 3×3×3 k-mesh, bands at 2 k-points): 27 s on 16 vCPUs (AMD EPYC).", "Together these used 12 vCPU-minutes."]}}